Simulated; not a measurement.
{"formula": "AgI", "space_group": "F-43m", "property": "relaxed structure and ground state", "method": {"name": "r²SCAN+D4", "program": "dft", "in_general": "The crystal is relaxed with density functional theory in a plane-wave PAW code, using r²SCAN+D4, with spin. That is r²SCAN, a meta-GGA functional, with the D4 correction for dispersion forces. DFT starts from a learned potential's guess (PET-MAD or PET-OMat) where that lies near the starting structure, and from the starting structure too where the guess goes far. A few collinear magnetic orders are tried wherever a moment survives, and the relaxation keeps the starting symmetry unless such an order lowers it. All this is at 0 K, for perfectly ordered crystals, without zero-point energy, spin–orbit coupling or a Hubbard U. D4 adds an attraction between pairs of atoms, whose strength goes by their elements, their numbers of neighbours and their estimated charges, and a term for triples. For many elements the pairs' strength can change abruptly with the number of neighbours, which put steps of up to 40 meV per atom in the energies of their measured crystals as we scaled the cells. Such steps turned up with Be, Na, Mg, K, Ca, Cr, Mn, Fe, Co, Ni, Rb, Sr, Tc, Ru, Pd, In, Sn, Cs, Ba, Eu, Re, Os, Tl and Pb, though seldom with some of them. Smaller ones, of up to about 7 meV per atom, also turned up with some of the other elements, most often Mo and W.", "caveats": ["Spin–orbit coupling, which is left out, may narrow this gap. In our tests on 207 iodides, pooled over methods from PBE and r²SCAN to hybrids and G₀W₀, it took 0.2 eV off the gap in the median, and up to 0.5."]}, "structure": {"cell": {"a": 6.539}, "sites": [["Ag", "4a", 0, 0, 0], ["I", "4c", 0.25, 0.25, 0.25]], "relaxed_in": "r²SCAN+D4", "starting_structure": "a measured one from the Crystallography Open Database", "before_relaxation": {"space_group": "F-43m", "cell": {"a": 6.499}, "sites": [["Ag", "4a", 0, 0, 0], ["I", "4c", 0.25, 0.25, 0.25]]}}, "values": {"volume_Å3_per_atom": 34.96, "density_g_per_cm3": 5.58, "formation_energy_eV_per_atom": -0.277, "band_gap_eV": 1.82, "least_direct_gap_eV": 1.82, "magnetic_order": "none"}, "measured": ["Measured at an unlisted temperature: a = 6.499 Å (Hull and Keen, Physical Review B, 1999; COD 9011693). The relaxed volume is 1.9% larger."], "notes_on_the_results": {"notes": ["Relaxed AgI: space group F-43m, 2 atoms in the primitive cell, 34.96 Å³ per atom, 5.58 g/cm³", "Neighbours: Ag has 4 I at 2.83 Å [AgI₄ tetrahedron]. I has 4 Ag at 2.83 Å.", "Formation energy: −0.277 eV per atom, from fcc Ag (space group Fm-3m) and solid I₂ (space group Cmce).", "Magnetism: no moments survive from a start with parallel spins.", "Band gap (r²SCAN+D4): 1.82 eV, direct, at Γ. Spin–orbit coupling, which is left out, may narrow this gap. In our tests on 207 iodides, pooled over methods from PBE and r²SCAN to hybrids and G₀W₀, it took 0.2 eV off the gap in the median, and up to 0.5."]}, "run_times": {"this_calculation": ["r²SCAN+D4 single point, 2 runs (2 atoms): 4 s (5×5×5 k-mesh, spin-polarised) and 4 s (8×8×8 k-mesh) on 4 vCPUs.", "r²SCAN+D4 relaxation (2 atoms, 5×5×5 k-mesh, 6 steps): 5 s on 4 vCPUs (AMD EPYC).", "r²SCAN+D4 single point with band energies, 2 runs (2 atoms, 5×5×5 k-mesh): 1 s (bands at 2 k-points) and 2 s (bands at 47 k-points) on 4 vCPUs (AMD EPYC).", "Together these used 64 vCPU-seconds."]}}